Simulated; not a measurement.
{"fragment": "AlH2(acac)", "formula": "AlC5H9O2", "abbreviations": {"acac": "acetylacetonate, C5H7O2"}, "face": "CoAl(110)", "about": "Part of a network of reactions for the thermal atomic layer deposition of CoAl on itself. The slab was cut from the crystal at rev-vdW-DF2's lattice (a = 2.839 Å), and is 6.2 Å thick, with its lowest 50% of atoms held and Al and Co outermost. It's the face that NiAl and RhAl have lowest in rev-vdW-DF2, and its surface energy is 5% above that of CoAl's own lowest, (210), at the middle of the film's range of chemical potentials. In rev-vdW-DF2's tests of this slab with Cl, CO and an adatom, a finer k-mesh than the energies' moved an energy of adsorption by up to 0.02 eV (0.8%), a wider cell (where the site was the same) by 0.006 eV (0.3%), and more held layers by 0.04 eV (1.9%), where the percentages are of those energies' mean size. The clean slab has no moment in rev-vdW-DF2, but r²SCAN+rVV10 has a magnetic state that is 41 meV an atom lower, which isn't used.", "method": "Plane-wave PAW DFT. rev-vdW-DF2 made the structures and vibrations, from starts that learned potentials proposed, and r²SCAN+rVV10, optB88-vdW and RPBE are single points on those structures. optB88-vdW is close kin to rev-vdW-DF2, so their agreement shows little, and RPBE has no dispersion, so it binds large fragments too weakly. A star marks what is adsorbed. Each fragment is alone in its cell on a clean face, where a film that grows is crowded and rough. Energies are electronic, with no zero-point energy unless they say so. The slab is Al32Co32, with its lowest 32 atoms held, in a cell of 0.91 nm² by 25 Å, with a dipole correction. Its k-mesh is 2×2 shifted for structures and 3×3 shifted for energies, which are extrapolated from a Gaussian smearing of 0.2 eV. Each energy had a search for lower electronic states. rev-vdW-DF2's also tested for a magnet, and the other methods have spin only where it found one. Free molecules and solids were relaxed in rev-vdW-DF2 too, in cells and meshes of their own, and each method has one cutoff for them and the slab. Atoms count as bonded within 1.22 times the sum of their covalent radii plus 0.1 Å, and hollows of different stacking aren't told apart. Wavenumbers are with the slab held still, so by the reduced mass the stretch of a bond to one of its atoms is too low, by up to about half where that atom is much the lighter.", "search": "The learned potential PET-MAD relaxed 112 starts, which were made by docking it at random sites. It then tried 96 changes to the lowest. Another learned potential relaxed 144 more starts. DFT relaxed 2 of the proposed structures.", "known_errors": ["Against 9 binding energies of H, O and small molecules on Ru, Rh and Ir, derived from measurements, the mean absolute error was 0.33 eV (29% of the mean size) in rev-vdW-DF2, 0.49 (43%) in r²SCAN+rVV10, 0.33 (29%) in optB88-vdW and 0.29 (25%) in RPBE. In rev-vdW-DF2, all of them were too strong. RPBE's error is mostly that of NH₃ and two alkanes, which it binds too weakly or not at all. In rev-vdW-DF2, 7 differences between them of over 0.2 eV (0.61 on average) were 25% off, and 100% had the right sign. So rev-vdW-DF2 missed our pass mark (0.2 eV and 25%, with differences under 50% off and 85% right in sign). Trends between faces are barely tested. No measured case had a halogen, a precursor or a large ligand, or was on Mo or a compound.", "In all 26 whole reactions that were checked against tabulated enthalpies (of metal halides, carbonyls and RuO₄), all four methods put the way from the gaseous precursor to the film too far uphill, by a mean 1.6 to 1.9 eV a molecule (47% to 57% of the mean size). Their spread doesn't show this error, and how it's shared among the steps is unknown.", "A random 75 early fragments were searched again, about three times as hard and from another seed. In rev-vdW-DF2 that found a state over 0.1 eV lower (3% of a mean formation energy) in 6 of them, by at most 0.8 eV. The larger ones among them had had about 50 to 65 starts on PET-MAD, where later ones have 112."], "first_starts_that_became_something_else_on_PET-MAD": {"AlH(acac)* + H*": 69, "Al(acac)* + 2 H*": 10, "AlH2(CH3C(O)CC(CH3)O)* + H*": 3, "AlHO(CH3CCHC(CH3)O)* + H*": 1, "others": 1}, "adsorption_energy_eV": {"reaction": "AlH2(acac)(g) → AlH2(acac)*", "rev-vdW-DF2": -3.49, "r²SCAN+rVV10": -4.02, "optB88-vdW": -3.37, "RPBE": -2.52, "range": "1.50 eV, 45% of their mean size (0.65 eV without RPBE)", "signs": "agree"}, "formation_energy_eV": {"reaction": "Al(solid) + 5 CH4(g) + 2 H2O(g) → AlH2(acac)* + 7.5 H2(g)", "rev-vdW-DF2": 0.74, "r²SCAN+rVV10": 0.9, "optB88-vdW": 0.52, "RPBE": 2.67, "range": "2.15 eV, 178% of their mean size (0.38 eV without RPBE)", "signs": "agree"}, "desorption": {"about": "Whole, by detailed balance with an ideal gas, assuming that every collision sticks with no barrier, on 15 sites a nm². It may react sooner. The adsorbate's atoms vibrate harmonically on a rigid slab, with imaginary modes and those under 50 cm⁻¹ raised to that, which understates the entropy of what is loosely bound.", "°C": [200, 300, 400], "rev-vdW-DF2_zero_point_change_on_adsorbing_eV": 0.01, "free_energy_of_adsorption_at_10_Pa_eV": {"rev-vdW-DF2": [-2.11, -1.83, -1.55], "r²SCAN+rVV10": [-2.64, -2.36, -2.09], "optB88-vdW": [-1.98, -1.7, -1.43], "RPBE": [-1.13, -0.85, -0.58]}, "log10_rate_constant_per_s": {"rev-vdW-DF2": [-18.6, -12.3, -7.8], "r²SCAN+rVV10": [-24.3, -17.0, -11.8], "optB88-vdW": [-17.3, -11.2, -6.9], "RPBE": [-8.2, -3.7, -0.5], "range": [16.1, 13.3, 11.3], "range_without_RPBE": [7.0, 5.8, 4.9]}}, "in_rev-vdW-DF2": {"bonded": "Al to 2 Al and 2 Co; H to 1 Co (×2)", "bonds_to_the_slab_Å": {"Al1–Co(s)": [2.35, 2.37], "Al1–Al(s)": [2.83, 2.84], "H16–Co(s)": [1.55], "H17–Co(s)": [1.53]}, "own_bonds_Å": {"C2–C6": 1.49, "Al1–O7": 1.83, "C6–O7": 1.3, "C6–C8": 1.41, "C8–C10": 1.4, "C10–C11": 1.49, "Al1–O15": 1.83, "C10–O15": 1.3, "Al1–H16": 1.89, "Al1–H17": 1.99}, "bader_charge_e": 0.44, "bader_charges_e": {"Al1": 2.18, "C2": 0.01, "C6": 0.73, "O7": -1.3, "C8": -0.05, "C10": 0.73, "C11": 0.02, "O15": -1.3}, "work_function_eV": {"clean": 5.0, "with_it": 3.35}, "d_band_centre_of_the_bonded_atoms_when_clean_eV": -0.72, "largest_move_of_a_slab_atom_Å": 0.17, "wavenumbers_cm-1": "1 32 43 89 101 118 131 164 169 176 255 280 318 332 377 385 411 536 538 613 620 642 693 786 807 933 936 1002 1007 1014 1016 1170 1283 1340 1346 1361 1410 1413 1425 1430 1512 1518 1696 1789 2921 2936 2995 2998 3055 3056 3118", "structure_Å": "Al1 0.00 0.00 1.82; C2 -1.28 2.86 4.38; H3 -2.29 2.52 4.64; H4 -0.81 3.38 5.22; H5 -1.40 3.56 3.53; C6 -0.46 1.70 3.90; O7 -1.03 0.96 2.99; C8 0.83 1.45 4.38; H9 1.24 2.12 5.13; C10 1.59 0.33 4.00; C11 2.92 0.04 4.61; H12 3.69 0.15 3.82; H13 3.16 0.72 5.44; H14 2.96 -1.00 4.95; O15 1.20 -0.52 3.10; H16 -1.06 -1.52 1.47; H17 1.09 1.59 1.35; Al(s) -1.71 1.18 -0.11; Al(s) 1.70 -1.23 -0.10; Co(s) -0.82 -1.19 -0.03; Co(s) 0.83 1.14 -0.09"}, "doubts": ["Some of these results are doubtful; see the notes after them."], "notes_on_the_results": {"doubts": ["In DFT 1 of its 2 starts didn't stay whole, and the lowest of those became AlH(acac)* + H*, so this minimum may be a high and short-lived one, whose energy is no guide to how strongly the face binds it."]}, "run_times": ["a search for a fragment's poses with the learned potential PET-MAD (81 atoms): 621 s on 16 vCPUs (AMD EPYC).", "relaxations with a learned potential, and not DFT (81 atoms): 31 s on one shared H100.", "rev-vdW-DF2 relaxation of a slab, 3 runs (64 to 81 atoms): 17 to 181 s each on 16 vCPUs (AMD EPYC).", "rev-vdW-DF2 single point on a slab, with a search for lower electronic states, 3 runs (64 to 81 atoms): 11 to 272 s each on 16 vCPUs (AMD EPYC).", "r²SCAN+rVV10 single point on a slab, with a search for lower electronic states, 2 runs (64 to 81 atoms): 66 to 85 s each on 16 vCPUs (AMD EPYC).", "optB88-vdW single point on a slab, with a search for lower electronic states, 2 runs (64 to 81 atoms): 23 to 42 s each on 16 vCPUs (AMD EPYC).", "RPBE single point on a slab, with a search for lower electronic states, 2 runs (64 to 81 atoms): 18 to 26 s each on 16 vCPUs (AMD EPYC).", "rev-vdW-DF2 force constants of an adsorbate by finite differences in the DFT code, 3 runs (81 atoms): 284 to 558 s each on 16 vCPUs (AMD EPYC)."]}